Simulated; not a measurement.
{"formula": "Ti5Ge3N", "space_group": "P6_3/mcm", "property": "electric field gradients and quadrupole couplings", "method": {"name": "r²SCAN", "program": "dft", "known_error": "In our tests on 74 crystals, 83 quadrupole couplings of various elements lay typically 10% from the measured ones, and within 25% four times in five, though small ones can be far off."}, "notes": ["The gradients are for atoms at rest. Vzz is the tensor's principal value of largest size. A coupling is the size of eQVzz/h, for the isotope's tabulated quadrupole moment Q (Stone, IAEA, INDC(NDS)-0833, 2021). A site's number counts its element's sites in the structure's order."], "caution": "Some of these results are doubtful; see the notes after them.", "values": {"sites": {"Ti1": {"Vzz_1e21_V_per_m2": -2.37, "asymmetry": 0.0, "isotope": "49Ti", "quadrupole_coupling_size_MHz": 14.2, "highest_NQR_line_MHz": 3.03}, "Ti2": {"Vzz_1e21_V_per_m2": 1.4, "asymmetry": 0.51, "isotope": "49Ti", "quadrupole_coupling_size_MHz": 8.35, "highest_NQR_line_MHz": 1.74}, "Ge": {"Vzz_1e21_V_per_m2": -10.5, "asymmetry": 0.95, "isotope": "73Ge", "quadrupole_coupling_size_MHz": 49.6, "highest_NQR_line_MHz": 7.63}, "N": {"Vzz_1e21_V_per_m2": -1.31, "asymmetry": 0.0, "Vzz_axis": "along c", "isotope": "14N", "quadrupole_coupling_size_MHz": 0.647, "highest_NQR_line_MHz": 0.485}}}, "structure": {"cell": {"a": 7.497, "c": 5.238}, "sites": [["Ti", "4d", "1/3", "2/3", 0], ["Ti", "6g", 0.226, 0, 0.25], ["Ge", "6g", 0.5931, 0, 0.25], ["N", "2b", 0, 0, 0]], "relaxed_in": "r²SCAN", "starting_structure": "a guess, made by putting other elements into another crystal's structure, and relaxing or resizing it with learned potentials"}, "ground_state": {"method": "r²SCAN", "program": "dft", "energy_above_hull_meV_per_atom": 0, "magnetic_order": "none"}, "notes_on_the_results": {"notes": ["By Löwdin's projections, N's p orbital along the axis of Vzz holds 1.41 electrons, and the two across it 1.40 each on average. These counts move charge from anions to cations, so they compare only between sites with like neighbours, and to about 0.03 electron. In our tests an imbalance of under 0.2 electron followed the gradient poorly.", "At Ti1, Ti2 and Ge, a coarser mesh of k-points may change the gradient by up to a quarter, or by 0.04 × 10²¹ V/m² where it is small.", "Where the asymmetry is near 1, Vzz's sign and axis say little."]}, "run_times": {"this_property": ["r²SCAN single point with electric field gradients, 2 runs (18 atoms): 12 s (972 k-points) and 13 s (490 k-points) on 16 vCPUs (AMD EPYC).", "r²SCAN single point (18 atoms, 490 k-points): 14 s on 16 vCPUs (AMD EPYC).", "Together these used 10 vCPU-minutes."]}}